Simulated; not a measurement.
{"formula": "LaScGe3", "space_group": "P6_3/mmc", "property": "plasma frequency and Fermi velocity", "method": {"name": "r²SCAN", "program": "The DFT code and BoltzTraP2 26.3.1", "known_error": "In our tests on 28 metals, its plasma frequencies missed the measured ones by 13% in the median and were mostly too high, most of all in the magnets Fe and FeSn, at 1.7 and 2.6 times the measured."}, "notes": ["BoltzTraP2 interpolated the bands from 484 irreducible k-points. The sums over the Fermi surface are at 300 K, without spin–orbit coupling. The plasma frequency is Drude's, unscreened. All electrons are taken to have one mean free path λ, which isn't calculated. Correlations that make electrons heavier are left out.", "These are the figures of the magnetic order that is given, and can change much with that order."], "caution": "The crystal's structure or ground state is in some doubt; see the notes after the results.", "values": {"plasma_frequency_eV": 3.37, "rms_fermi_velocity_1e5_m_per_s": 4.66, "resistivity_times_mean_free_path_1e-16_ohm_m2": 22.8, "lowest_plasma_frequency_eV": 3.16, "highest_plasma_frequency_eV": 3.76, "resistivity_times_mean_free_path_along_best_axis_1e-16_ohm_m2": 17.3, "resistivity_times_mean_free_path_along_worst_axis_1e-16_ohm_m2": 27.2, "spin_polarisation_of_current_percent": -27}, "structure": {"cell": {"a": 6.422, "c": 6.24}, "sites": [["La", "2c", "1/3", "2/3", 0.25], ["Sc", "2a", 0, 0, 0], ["Ge", "6h", 0.7972, 0.5944, 0.25]], "relaxed_in": "r²SCAN", "starting_structure": "a calculated one from the Alexandria database"}, "ground_state": {"method": "r²SCAN", "program": "dft", "energy_above_hull_meV_per_atom": 28, "magnetic_order": "ferromagnetic"}, "notes_on_the_results": {"notes": ["The plasma frequency is 3.16 eV in the ab plane and 3.76 along c, with a root mean square of 3.37.", "The resistivity times λ is 27.2 × 10⁻¹⁶ Ω m² in the ab plane and 17.3 along c, with a harmonic mean of 22.8.", "The mean plasma frequency is 2.03 eV for the majority spin and 2.69 eV for the minority spin, which add in squares. In these sums the two spins have 0.19 and 0.25 states per eV and atom, with root-mean-square velocities of 4.28 and 4.94 × 10⁵ m/s. With one relaxation time, the current's spin polarisation is 27%, in favour of the minority spin.", "The remaining notes are on the crystal's structure and ground state.", "DFT often gives a metal weak moments that the real one lacks, so this one's may not be real."]}, "run_times": {"this_property": ["r²SCAN single point with band energies, 7 runs (10 atoms, 8×8×8 k-mesh, spin-polarised): from 15 s (bands at 50 k-points) to 47 s (bands at 484 k-points) on 16 vCPUs (AMD EPYC), summing to 3.5 min.", "BoltzTraP2, band interpolation and Boltzmann transport, 4 runs (10 atoms): from 5 s (11 bands, 84 irreducible k-points) to 9 s (12 bands, 484 irreducible k-points) on 4 vCPUs (AMD EPYC), summing to 27 s.", "Together these used 59 vCPU-minutes."]}}